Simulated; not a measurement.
{"formula": "Tl2PbMnO6", "space_group": "R3", "property": "electric field gradients and quadrupole couplings", "method": {"name": "r²SCAN", "program": "dft", "known_error": "In our tests on 74 crystals, none a known magnet or with a U, 83 quadrupole couplings lay typically 10% from the measured ones, but small ones can be far off, and in four salts with nearly degenerate d orbitals Fe's Mössbauer splittings were mostly 1.6 to 3 times too large."}, "notes": ["The gradients are for atoms at rest. Vzz is the tensor's principal value of largest size. A coupling is the size of eQVzz/h, for the isotope's tabulated quadrupole moment Q (Stone, IAEA, INDC(NDS)-0833, 2021). A site's number counts its element's sites in the structure's order.", "Spin–orbit coupling is left out, which can move the gradients at and beside Tl and Pb. In our tests it moved some heavy elements' by next to nothing, and Bi's in Bi₂Se₃ by over half.", "We haven't compared a gradient at Tl1, Tl2 and Pb with measurement, so the known error doesn't cover it.", "The gradients are those of the magnetic state, whose order, uneven filling of the orbitals or slight distortion can give a site a gradient or an asymmetry that the structure's symmetry forbids. Where it makes a site's atoms differ, the largest is given. An NQR line leaves out the hyperfine field of that order, which would split it.", "The remaining notes are on the crystal's structure and ground state.", "r²SCAN can choose the wrong magnetic order, or give one to a crystal that really has none."], "caution": "Some of these results are doubtful; see the notes after them.", "values": {"sites": {"Tl1": {"Vzz_1e21_V_per_m2": 20.7, "asymmetry": 0.01}, "Tl2": {"Vzz_1e21_V_per_m2": 11.0, "asymmetry": 0.01}, "Pb": {"Vzz_1e21_V_per_m2": 11.7, "asymmetry": 0.02}, "Mn": {"Vzz_1e21_V_per_m2": -0.21, "asymmetry": 0.25, "Vzz_axis": "at 43° to its shortest bond (to O)", "isotope": "55Mn", "quadrupole_coupling_size_MHz": 1.69, "highest_NQR_line_MHz": 0.5}, "O1": {"Vzz_1e21_V_per_m2": -5.48, "asymmetry": 0.49, "isotope": "17O", "quadrupole_coupling_size_MHz": 3.39, "highest_NQR_line_MHz": 0.975}, "O2": {"Vzz_1e21_V_per_m2": -7.38, "asymmetry": 0.84, "isotope": "17O", "quadrupole_coupling_size_MHz": 4.57, "highest_NQR_line_MHz": 1.24}}}, "structure": {"cell": {"a": 5.626, "c": 14.961}, "sites": [["Tl", "3a", 0, 0, 0], ["Tl", "3a", 0, 0, 0.4805], ["Pb", "3a", 0, 0, 0.2194], ["Mn", "3a", 0, 0, 0.6937], ["O", "9b", 0.0166, 0.2699, 0.6118], ["O", "9b", 0.0305, 0.6469, 0.4271]], "relaxed_in": "r²SCAN", "starting_structure": "a calculated one from the Alexandria database"}, "ground_state": {"method": "r²SCAN", "program": "dft", "energy_above_hull_meV_per_atom": 112, "magnetic_order": "antiferromagnetic"}, "notes_on_the_results": {"notes": ["By Löwdin's projections, Mn's d orbitals hold 4.99 electrons, and dxy + dx²−y² − (dxz + dyz)/2 − dz² is +0.01, with z along the axis of Vzz. These counts move charge from anions to cations, so they compare only between sites with like neighbours, and to about 0.03 electron. A positive imbalance makes Vzz more positive, but uneven p orbitals, which aren't counted, often outweigh it.", "Where the asymmetry is near 1, Vzz's sign and axis say little.", "The remaining notes are on the crystal's structure and ground state.", "Without a U, the gap in r²SCAN of a compound with moments on an open d shell can be several times too narrow."]}, "run_times": {"this_property": ["r²SCAN single point with electric field gradients (20 atoms, 160 k-points, spin-polarised): 77 s on 16 vCPUs (Intel Xeon).", "r²SCAN single point (20 atoms, 160 k-points, spin-polarised): 1.9 min on 16 vCPUs (Intel Xeon).", "Together these used 50 vCPU-minutes."]}}